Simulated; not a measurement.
{"formula": "Ca3Ag4Sn4", "space_group": "Immm", "property": "optical response and colour of a metal", "method": {"name": "r²SCAN", "program": "dft", "known_error": "In our tests on 21 metals, its reflectance near 633 nm missed the measured one by 4 percentage points in the median, but by 19 to 28 in copper, TiN and AuAl₂, and in an earlier test by 38 in VN."}, "notes": ["The spectrum is that of independent particles, without local fields or spin–orbit coupling. The free electrons' damping isn't calculated, but taken as 0.1 eV. The transitions between bands are smeared by 0.1 eV, and their lifetimes, which would smooth peaks and dips, are left out.", "A reflectance is a flat surface's at normal incidence, and the colour is that of its mirror reflection in daylight. They and ε are means over polarisations. The film is free-standing and has that mean ε, and the sunlight is AM1.5G. The sphere is far smaller than the wavelength, and a value for a range is a mean over photon energy.", "r²SCAN puts the filled d bands of Ag too high, so any transitions from them begin too low, in a true metal by some tenths of an eV.", "The lowest plasmon is taken as the first energy at which ε₁ rises through zero with an ε₂ under 2, or under 5 if that zero is sharp. The strongest peak of energy loss can lie far higher. Over 8 eV ε₁ often grazes zero, so the plasmon can be many eV wide, and another zero could have counted. Its energy hasn't been tested against measurement.", "The remaining notes are on the crystal's structure and ground state.", "r²SCAN puts grey tin, the reference for Sn, about 0.1 eV per atom too far below white tin, the metal (against the real difference in Mehl et al., arXiv:2010.07168). So a metal's formation energy can be about 0.1 eV too high for each Sn atom, as our fit to measured intermetallics also finds, with a wide scatter. That changes its energy above the hull only where elemental Sn is a competing phase."], "values": {"unscreened_plasma_energy_of_free_electrons_eV": 4.6, "least_unscreened_plasma_energy_over_polarisations_eV": 2.1, "polarisation_of_plasmon_and_onset": "along a", "lowest_plasmon_eV": 11.55, "interband_onset_eV": null, "reflectance_percent": {"450 nm": 48, "550 nm": 56, "633 nm": 61, "650 nm": 60}, "permittivity_at_633_nm": {"ε1": -0.86, "ε2": 20}, "interband_ε2": {"0.5 eV": 29, "0.75 eV": 19, "1 eV": 11, "1.25 eV": 12, "1.5 eV": 20, "2 eV": 20, "3 eV": 11, "5 eV": 5.1}, "plasmonic_quality_−ε1/ε2_at_633_nm": 0.04, "colour_CIELAB": {"L*": 80, "a*": 1, "b*": 8, "C*": 8}, "sunlight_absorbed_by_an_opaque_piece_percent": 41, "daylight_through_a_10_nm_film_percent": 28, "width_of_hyperbolic_range_eV": 0.31, "absorption_of_a_small_sphere_in_water_um2_per_um3": {"400 to 700 nm": 21, "700 to 1350 nm": 5.3}, "mean_interband_ε2_from_800_to_2500_nm": 16}, "structure": {"cell": {"a": 3.749, "b": 4.806, "c": 29.499}, "sites": [["Ca", "2a", 0, 0, 0], ["Ca", "4j", 0.5, 0, 0.3558], ["Ag", "4i", 0, 0, 0.2615], ["Ag", "4j", 0.5, 0, 0.094], ["Sn", "4i", 0, 0, 0.4506], ["Sn", "4j", 0.5, 0, 0.1872]], "relaxed_in": "r²SCAN", "starting_structure": "a calculated one from the Alexandria database"}, "ground_state": {"method": "r²SCAN", "program": "dft", "energy_above_hull_meV_per_atom": 37, "magnetic_order": "none"}, "notes_on_the_results": {"notes": ["The free electrons' plasma energy is 4.60 eV (6.7 along a, 3.8 along b and 2.1 along c). The plasmon is given for light polarised along a, where the crystal conducts best. That polarisation's ε₁ first rises through zero at 2.71 eV, but with an ε₂ of 5.6 that is too damped to count as a plasmon. The lowest zero that is sharp, or has little loss, is the plasmon at 11.55 eV.", "Up to 8 eV, the mean ε₂ of the transitions between bands has a local peak of 25 at 1.6 eV. For light polarised along a, the ε₂ of the transitions between bands is already over 1 at 0.3 eV, the lowest energy that is looked at, so no onset is given. A clear window, in which it stays under 1 just above the plasmon, is looked for only where the plasmon lies under 5 eV.", "At 633 nm, by axis, ε is −9.2 + 7.1i along a, 12 + 18i along b and −5.2 + 35i along c. Depending on the polarisation, it reflects 70% along a, 47% along b and 65% along c, a contrast of 24 points by the unrounded values.", "The absorption of a small sphere of it in water has no strong, clear peak between 0.5 and 5 eV, but rises to 96 μm² per μm³ by 5 eV. The sphere's plasmon needs ε₁ near −3.5 and a small ε₂.", "From 1.23 eV to 1.54 eV the crystal is hyperbolic: ε₁ is negative for one polarisation and positive for another, and in both larger in size than ε₂. The loss matters least at 1.36 eV, where ε is −17 + 8.8i along a, 10 + 8.2i along b and 27 + 27i along c. Its lower end is set by the positive ε₁, and just beyond it ε is 22 + 22i along c. Its upper end is set by the positive ε₁, and just beyond it ε is 12 + 12i along b."]}, "run_times": {"this_property": ["r²SCAN single point with independent-particle optics (11 atoms, 256 k-points, 128-point k-mesh for the optics, 173 bands, k·p interpolation between the k-points): 3.2 min on 4 vCPUs (AMD EPYC)."]}}